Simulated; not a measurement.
{"formula": "Ce8C3O4N", "space_group": "R-3m", "property": "Bader charges", "method": {"name": "r²SCAN, with Bader's analysis of the density", "program": "our DFT code", "known_error": "In our tests on over 100 crystals, our DFT code's and VASP's mean charges of an element differed by 0.01 e in the median, and by about 0.3 e at most, in perchlorates, where our DFT code's match a calculation with all the electrons."}, "notes": ["A Bader charge is not an oxidation state: in a salt it's usually smaller, and in an alloy it also counts how the atoms share the space.", "Our own script averages the atoms' charges, and gives any maximum of the density on a bond between two like atoms of a non-metal or metalloid to those atoms.", "Electrons between the atoms, as in an electride, count as an atom's unless the density has a maximum there.", "The remaining notes are on the crystal's structure and ground state.", "r²SCAN leaves the 4f electron of trivalent Ce at the Fermi level, which can make an insulator a metal. A partly filled 4f shell has several states in r²SCAN, and a calculation can end in one that is up to 0.1 eV per atom above the lowest.", "r²SCAN can give a metal moments that are too large, or that the real one lacks, and can choose the wrong order."], "caution": "The crystal's structure or ground state is in some doubt; see the notes after the results.", "values": {"mean_charges_e": {"Ce": 1.67, "C": -1.95, "O": -1.43, "N": -1.78}, "mean_basin_volumes_Å3": {"Ce": 18.9, "C": 16.7, "O": 13.1, "N": 14.8}}, "structure": {"cell": {"a": 7.27, "c": 17.597}, "sites": [["Ce", "6c", 0, 0, 0.2497], ["Ce", "18h", 0.1661, 0.8339, 0.5825], ["C", "9d", 0.5, 0, 0.5], ["O", "3a", 0, 0, 0], ["O", "9e", 0.5, 0, 0], ["N", "3b", 0, 0, 0.5]], "relaxed_in": "r²SCAN", "starting_structure": "a calculated one from the Alexandria database"}, "ground_state": {"method": "r²SCAN", "program": "our DFT code", "energy_above_hull_meV_per_atom": 1, "magnetic_order": "antiferromagnetic", "kind_of_order_is_decided_in_this_method": false}, "notes_on_the_results": {"notes": ["The remaining notes are on the crystal's structure and ground state.", "The magnetic order is undecided, since the lowest states are too close to rank with confidence."]}, "run_times": {"this_property": ["Our DFT code, r²SCAN single point with Bader charges (32 atoms, 512 k-points, spin-polarised): 33 min on 32 vCPUs (Intel Xeon)."]}}